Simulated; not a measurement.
{"formula": "KBaAsO4", "space_group": "Pnma", "property": "dielectric response", "method": {"name": "r²SCAN perturbation theory, at 0 K", "program": "dft", "known_error": "In our tests against measurements, in r²SCAN, electronic permittivities of main-group and closed-shell compounds were typically 4% too high (65 crystals), and static ones under 20 were 4% off (85, mostly measured at room temperature)."}, "notes": ["The indices and the reflectance, at normal incidence, hold well below the gap and above the vibrations, and the polarisability is by Clausius and Mossotti's relation. A single permittivity is a mean over directions, and the single index and the reflectance follow from the mean electronic permittivity. The principal indices are listed lowest first, and the birefringence is their spread.", "Tensors have x along a and y in the plane of a and b, and a Born tensor is that of the atom at its site's listed position, with a row for each direction of the field. An element's sites are numbered in the structure's order.", "The listed frequencies are harmonic, at Γ and transverse, with each degenerate set given once, and a negative one is imaginary. Stability away from Γ wasn't calculated.", "The remaining notes are on the crystal's structure and ground state.", "The gap in r²SCAN is typically 20 to 30% too narrow, by our tests."], "caution": "Some of these results are doubtful; see the notes after them.", "values": {"static_permittivity": 11.4, "electronic_permittivity": 2.89, "ionic_permittivity": 8.56, "refractive_index": 1.7, "principal_refractive_indices": [1.695, 1.701, 1.704], "birefringence": 0.009, "reflectance_below_the_gap": 0.067, "electronic_polarisability_Å3_per_formula_unit": 10.9, "static_permittivity_tensor": [[8.45, 0, 0], [0, 15.1, 0], [0, 0, 10.8]], "electronic_permittivity_tensor": [[2.87, 0, 0], [0, 2.89, 0], [0, 0, 2.91]], "born_charges_e": [{"site": "K", "mean": 1.21, "tensor": [[1.28, 0, -0.03], [0, 1.18, 0], [0.01, 0, 1.15]]}, {"site": "Ba", "mean": 2.74, "tensor": [[2.78, 0, -0.03], [0, 2.61, 0], [-0.09, 0, 2.82]]}, {"site": "As", "mean": 3.17, "tensor": [[2.9, 0, -0.05], [0, 3.38, 0], [-0.1, 0, 3.22]]}, {"site": "O1", "mean": -1.7, "tensor": [[-2.1, 0, 0.1], [0, -1.47, 0], [0.12, 0, -1.53]]}, {"site": "O2", "mean": -1.79, "tensor": [[-1.64, 0, -0.33], [0, -1.28, 0], [-0.3, 0, -2.46]]}, {"site": "O3", "mean": -1.81, "tensor": [[-1.61, -0.22, -0.26], [-0.26, -2.21, -0.59], [-0.24, -0.59, -1.6]]}], "infrared_active_frequencies_cm-1": [65, 73, 88, 102, 104, 107, 118, 125, 129, 142, 143, 152, 153, 160, 164, 168, 306, 321, 338, 374, 375, 385, 405, 408, 787, 801, 804, 813, 815, 823, 858], "permittivity_that_each_adds": [2.32, 0.37, 0.07, 0.04, 0.11, 0.35, 0.0, 0.93, 0.86, 1.2, 0.48, 0.37, 0.03, 0.18, 0.08, 0.1, 0.0, 0.0, 0.01, 0.18, 0.18, 0.27, 0.02, 0.01, 0.12, 0.1, 0.15, 0.0, 0.01, 0.02, 0.0], "other_optical_frequencies_cm-1": [-9, 52, 53, 55, 73, 80, 80, 82, 91, 98, 105, 109, 110, 115, 116, 118, 124, 128, 130, 134, 141, 147, 151, 152, 154, 158, 159, 168, 170, 302, 314, 318, 325, 332, 375, 384, 390, 390, 393, 412, 435, 782, 793, 805, 807, 807, 807, 813, 826, 840], "highest_polar_longitudinal_frequency_cm-1": 871}, "structure": {"cell": {"a": 7.787, "b": 5.875, "c": 10.334}, "sites": [["K", "4c", 0.1635, 0.25, 0.0796], ["Ba", "4c", 0.4947, 0.25, 0.8021], ["As", "4c", 0.229, 0.25, 0.4184], ["O", "4c", 0.0116, 0.25, 0.4224], ["O", "4c", 0.3087, 0.25, 0.5716], ["O", "8d", 0.2022, 0.5131, 0.8413]], "relaxed_in": "r²SCAN", "starting_structure": "a calculated one from the Materials Project"}, "ground_state": {"method": "r²SCAN", "program": "dft", "energy_above_hull_meV_per_atom": 0, "magnetic_order": "none"}, "notes_on_the_results": {"notes": ["Of the 8.56 that the ions add to the mean permittivity, 2.32 comes from the vibration at 65 cm⁻¹ (kinetic energy 77% O and 17% Ba), 1.20 from that at 142 cm⁻¹ (28% As, 28% O, 26% K and 18% Ba) and 0.93 from that at 125 cm⁻¹ (68% K and 24% O).", "The lowest optical vibration's kinetic energy is 49% O, 33% Ba and 11% As, and the highest one's 82% O and 18% As.", "The lowest frequency is too near zero to tell whether the crystal would distort, since for such a vibration a real one under 24 cm⁻¹ can't be told from an imaginary one.", "By site, the lowest vibration's kinetic energy is 35% O1, 33% Ba, 14% O3 and 11% As.", "The structure's symmetry forbids piezoelectricity."]}, "run_times": {"this_property": ["r²SCAN DFPT Γ-point phonons, permittivity and Born charges with their ground state (28 atoms, 24 k-points, further k-points of its own for the field's response): 4.1 min on 4 vCPUs (Intel Xeon Platinum 8488C)."]}}